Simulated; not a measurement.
{"formula": "La4Al2O9", "space_group": "P2_1/c", "property": "point defect", "of": {"defect": "F on O's site", "site": ["O", "4e", 0.4252, 0, 0.1064]}, "method": {"name": "HSE06 supercell at one k-point, with the atoms held where r²SCAN left them after a search in PBEsol, and corrected for its size", "program": "VASP 6.6.1, with our DFT code for the band gap and the permittivities, and pydefect 0.10.1 for the correction"}, "notes": ["Only the nearest neighbours are listed, so longer bonds may be left out.", "The remaining notes are on the crystal's structure and ground state.", "The gap in r²SCAN is typically 20 to 30% too narrow, by our tests."], "caution": "Some of these results are doubtful; see the notes after them.", "values": {"host_band_gap_eV": 5.71, "stable_charges": null, "transition_levels": [{"charges": "+1/0", "above_valence_band_eV": null, "below_conduction_band_eV": null}, {"charges": "0/-1", "above_valence_band_eV": null, "below_conduction_band_eV": null}]}, "structure": {"cell": {"a": 7.946, "b": 11.087, "c": 11.449, "beta": 109.82}, "sites": [["La", "4e", 0.0246, 0.0943, 0.2922], ["La", "4e", 0.1667, 0.6256, 0.5737], ["La", "4e", 0.3369, 0.1262, 0.9173], ["La", "4e", 0.4721, 0.5811, 0.188], ["Al", "4e", 0.1503, 0.1937, 0.6229], ["Al", "4e", 0.2721, 0.6957, 0.8689], ["O", "4e", 0.0633, 0.7392, 0.8778], ["O", "4e", 0.0703, 0.0079, 0.8981], ["O", "4e", 0.1374, 0.2284, 0.4708], ["O", "4e", 0.2029, 0.0445, 0.6748], ["O", "4e", 0.2694, 0.7172, 0.2388], ["O", "4e", 0.281, 0.2156, 0.2471], ["O", "4e", 0.279, 0.5443, 0.8268], ["O", "4e", 0.4146, 0.7336, 0.0172], ["O", "4e", 0.4252, 0, 0.1064]], "relaxed_in": "r²SCAN", "starting_structure": "a calculated one from the Materials Project"}, "ground_state": {"method": "r²SCAN", "program": "our DFT code", "energy_above_hull_meV_per_atom": 12, "magnetic_order": "none"}, "notes_on_the_results": {"notes": ["Charges from +1 to −1 were calculated, in a supercell of 120 atoms whose images lie 11.5 Å apart. There, at one mean-value k-point, away from Γ, VASP relaxed 13 defect structures with PBEsol, and then, with r²SCAN, the best at each charge that the defect held. A relaxation stops, often at its first step in the second functional, once it is predicted to gain under 4 meV more in the first or 8 meV in the second, and that gain is counted. One that runs out of steps may have up to 50 meV left. The size correction (after Kumagai and Oba) uses a static permittivity of 13.2 to 17.8 by axis. Of three sites it is on the one that is lowest at a charge of +1, by 0.48 and 1.04 eV in PBEsol. Its other charges were started only there, and on another site its levels may differ. Of the nine sites that O has, only three were calculated.", "VASP then ran HSE06 on four of the defect's structures and on the perfect cell, with the atoms held. Those are the states that were stable in r²SCAN or might become so, and the hybrid hasn't tested any other charge. The valence-band top is the perfect cell's highest level, moved by r²SCAN's step from its k-point to the true top, and the gap of 5.7 eV is HSE06's by our DFT code.", "The study in r²SCAN has these doubts. At a charge of 0 the electron settles on La, whose empty 4f levels r²SCAN puts too low, so that charge's energy and levels aren't settled. Whether a charge more negative than 0 is stable isn't known, since that turns on an energy that this method can't give. The hybrid ran only on its structures, so a level beside a charge of 0 isn't settled here either.", "As the Fermi level rises through the gap, the defect's charge seems to go from +1 to 0, then −1. (+1/0) isn't settled, and came out 5.36 eV above the valence-band top and 0.35 eV below the conduction-band bottom. (0/−1) isn't settled, and came out 5.69 eV above the valence-band top and 0.02 eV below the conduction-band bottom.", "Counting from the valence-band top, the study from r²SCAN's energies, in the same gap, has (+1/0) at 5.26 eV; (0/−1) unsettled at 5.71 eV. That study's energy at a charge of 0 isn't plain r²SCAN's, whose self-interaction tends to spread a carrier. The trapped electron's energy is taken from its orbital, as calculated in the same structure without that carrier. Not all of that study's levels are settled.", "At a charge of +1, it has 4 La at 2.52 to 2.59 Å and 2 O at 2.98 to 3.02 Å, where O had 4 La at 2.39 to 2.47 Å and 2 O at 3.01 to 3.05 Å. At a charge of 0, with one unpaired electron and 63% of the atoms' spin on three La and one O, it has 4 La at 2.54 to 2.57 Å and 5 O at 2.96 to 3.10 Å, where O had 4 La at 2.39 to 2.47 Å and 4 O at 3.01 to 3.15 Å. At a charge of −1, it has 4 La at 2.44 to 2.59 Å and 2 O at 2.91 to 2.96 Å, where O had 4 La at 2.39 to 2.47 Å and 2 O at 3.01 to 3.12 Å.", "With self-interaction taken out, the study in r²SCAN traps an electron 0.46 eV from the conduction-band bottom, at a charge of 0. Methods can differ by half an eV or more on such a carrier, even on one structure.", "Much of the conduction-band bottom lies on La, whose 4f levels r²SCAN misplaces, so the defect's levels are less sure than usual. At a charge of −1 the extra electrons spread widely from each of the search's usual starting structures that settled in PBEsol, whose conduction band lies too low. So four distorted starting structures were relaxed again at a k-point where that band lies 0.39 eV higher. The lowest structure that kept those electrons localised was relaxed in r²SCAN at the usual k-point, and kept them there too.", "HSE06 often makes so wide a gap too narrow, by a few tenths of an eV or, in the widest, by over 2 eV, so levels may lie further from one edge or both than is given, and one just inside the true gap may be missed."], "on_the_method": {"known_error": "Twenty donors' levels were 0.13 eV from measured ones on average, but the eight deeper than 0.1 eV were 0.3 off and the worst 1.2."}}, "run_times": {"this_property": ["Our DFT code, r²SCAN single point (60 atoms, 12 k-points): 15 s on 16 vCPUs (AMD EPYC).", "Our DFT code, HSE06 single point with band energies (60 atoms, 6 k-points, bands at 1 k-point): 7.9 min on 32 vCPUs (AMD EPYC).", "Our DFT code, r²SCAN single point with band energies (60 atoms, 24 k-points, bands at 4 k-points): 22 s on 16 vCPUs (AMD EPYC).", "Our DFT code, r²SCAN DFPT Γ-point phonons, permittivity and Born charges with their ground state (60 atoms, 12 k-points, further k-points of its own for the field's response): 6.8 min on 16 vCPUs (AMD EPYC).", "pydefect, finite-size charge corrections, 19 runs: 2 to 8 s each on 4 vCPUs, summing to 63 s.", "Its runs, timed or not, include those on the perfect crystal, and the semilocal search for the defect's structures."]}}